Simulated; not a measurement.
{"formula": "Hg2Os2O7", "space_group": "Fd-3m", "property": "Mössbauer parameters", "of": {"nucleus": "189Os"}, "method": {"name": "r²SCAN", "program": "dft", "known_error": "These runs use the DFT code's usual PAW data, as the ground state did."}, "notes": ["The parameters are for atoms at rest. Velocities are for the γ ray of 36.2 keV. The coupling is eQVzz, for the ground level's tabulated quadrupole moment Q of +860 mb (Stone, IAEA, INDC(NDS)-0833, 2021).", "The hyperfine field rests on the calculated magnetic order, leaves out its orbital and dipolar parts, which can be as large, and isn't given as a value. It has hardly been tested at this nucleus, and may be several times off.", "The isomer shift is against a source of ¹⁸⁹Ir, from the density at the nucleus by a straight line that is fitted to the measured shifts of 5 sites. So few sites, none of them in an alloy, make the known error itself unsure, and three of them are complex ions, which we calculated in salts of our own choice. We haven't compared this nucleus's calculated couplings with measured ones.", "Spin–orbit coupling is left out, which can move the gradients at and beside Hg and Os. In our tests it moved some heavy elements' by next to nothing, and Bi's in Bi₂Se₃ by over half.", "The gradients are those of the magnetic state, whose order, uneven filling of the orbitals or slight distortion can give a site a gradient or an asymmetry that the structure's symmetry forbids.", "The gradient at Os depends on how its open d shell is filled, which spin–orbit coupling, left out here, can change. In our tests on four salts of Fe with nearly degenerate d orbitals, the splittings were mostly 1.6 to 3 times too large.", "The remaining notes are on the crystal's structure and ground state.", "Without a U, r²SCAN can turn an insulating oxide or halide with moments into a metal.", "The magnetic orders were compared without spin–orbit coupling, which is strong on Os, and can change which is lowest.", "r²SCAN can give a metal moments that are too large, or that the real one lacks, and can choose the wrong order."], "caution": "The crystal's structure or ground state is in some doubt; see the notes after the results.", "structure": {"origin_choice": 2, "cell": {"a": 10.285}, "sites": [["Hg", "16c", 0, 0, 0], ["Os", "16d", 0.5, 0.5, 0.5], ["O", "8a", 0.125, 0.125, 0.125], ["O", "48f", 0.4348, 0.125, 0.125]], "relaxed_in": "r²SCAN", "starting_structure": "a calculated one from the Materials Project"}, "values": {"sites": {"Os": {"isomer_shift_mm_per_s": 0.07, "quadrupole_coupling_mm_per_s": -3.58, "Vzz_1e21_V_per_m2": -5.03, "asymmetry": 0.52, "Vzz_axis": "at 64° to its shortest bond (to O)", "contact_hyperfine_field_T": null}}}, "ground_state": {"method": "r²SCAN", "program": "dft", "energy_above_hull_meV_per_atom": 0, "magnetic_order": "antiferromagnetic"}, "notes_on_the_results": {"notes": ["At Os the calculation gives a contact hyperfine field of size 79.8 T.", "By Löwdin's projections in the DFT code, Os's d orbitals hold 5.73 electrons, and dxy + dx²−y² − (dxz + dyz)/2 − dz² is −0.01, with z along the axis of Vzz. These counts move charge from anions to cations, so they compare only between sites with like neighbours, and to about 0.03 electron. A positive imbalance makes Vzz more positive, but uneven p orbitals, which aren't counted, often outweigh it.", "The remaining notes are on the crystal's structure and ground state.", "In its magnetic order, a distortion shifts atoms by up to 0.06 Å, which is averaged out in the structure that is given."]}, "run_times": {"this_property": ["r²SCAN single point with electric field gradients (44 atoms, 245 k-points, spin-polarised): 2.7 min on 16 vCPUs (Intel Xeon).", "r²SCAN single point with electric field gradients on a coarser k-mesh as a check (44 atoms, 96 k-points, spin-polarised): 69 s on 16 vCPUs (Intel Xeon).", "r²SCAN single point (44 atoms, 245 k-points, spin-polarised): 2.1 min on 16 vCPUs (AMD EPYC).", "Together these used 95 vCPU-minutes."]}}